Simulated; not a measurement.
{"formula": "La2Ni3Sn5", "space_group": "Ibam", "property": "Bader charges", "method": {"name": "r²SCAN, with Bader's analysis of the density", "program": "our DFT code", "known_error": "In our tests on over 100 crystals, our DFT code's and VASP's mean charges of an element differed by 0.01 e in the median, and by about 0.3 e at most, in perchlorates, where our DFT code's match a calculation with all the electrons."}, "notes": ["Sites are numbered by element in the order of the structure's list, and are given only where an element's atoms differ by 0.05 e or more.", "A Bader charge is not an oxidation state: in a salt it's usually smaller, and in an alloy it also counts how the atoms share the space.", "Our own script averages the atoms' charges, and gives any maximum of the density on a bond between two like atoms of a non-metal or metalloid to those atoms.", "Electrons between the atoms, as in an electride, count as an atom's unless the density has a maximum there.", "The values leave out spin–orbit coupling."], "structure": {"cell": {"a": 10.528, "b": 12.787, "c": 6.447}, "sites": [["La", "8j", 0.2404, 0.3624, 0], ["Ni", "4a", 0, 0, 0.25], ["Ni", "8j", 0.1105, 0.6319, 0], ["Sn", "4b", 0.5, 0, 0.25], ["Sn", "8g", 0, 0.2424, 0.25], ["Sn", "8j", 0.1556, 0.0948, 0]], "relaxed_in": "r²SCAN", "starting_structure": "a calculated one from the Alexandria database"}, "values": {"mean_charges_e": {"La": 1.45, "Ni": -0.57, "Sn": -0.24}, "charges_of_unlike_sites_e": {"Ni1": -0.4, "Ni2": -0.65, "Sn1": -0.08, "Sn2": -0.27, "Sn3": -0.29}, "mean_basin_volumes_Å3": {"La": 23.0, "Ni": 16.8, "Sn": 24.1}}, "ground_state": {"method": "r²SCAN", "program": "our DFT code", "energy_above_hull_meV_per_atom": 34, "magnetic_order": "none"}, "run_times": {"this_property": ["Our DFT code, r²SCAN single point with Bader charges (20 atoms, 256 k-points): 57 s on 16 vCPUs (Intel Xeon)."]}}